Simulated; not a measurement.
{"formula": "Cu6Ag", "space_group": "I4/mmm", "property": "electric field gradients and quadrupole couplings", "method": {"name": "r²SCAN", "program": "dft", "known_error": "In our tests on 74 crystals, 83 quadrupole couplings of various elements lay typically 10% from the measured ones, and within 25% four times in five, though small ones can be far off."}, "caution": "Some of these results are doubtful; see the notes after them.", "values": {"sites": null}, "structure": {"cell": {"a": 2.651, "c": 24.522}, "sites": [["Cu", "4e", 0, 0, 0.1488], ["Cu", "4e", 0, 0, 0.2837], ["Cu", "4e", 0, 0, 0.4186], ["Ag", "2a", 0, 0, 0]], "relaxed_in": "r²SCAN", "starting_structure": "a calculated one from the Open Quantum Materials Database"}, "ground_state": {"method": "r²SCAN", "program": "dft", "energy_above_hull_meV_per_atom": 54, "magnetic_order": "none"}, "notes_on_the_results": {"notes": ["The gradients are for atoms at rest. Vzz is the tensor's principal value of largest size, in 10²¹ V/m², and η its asymmetry. C_Q is the size of eQVzz/h, for ⁶³Cu, which has spin 3/2 and Q = −220 mb (Stone, IAEA, INDC(NDS)-0833, 2021). A site's number counts its element's sites in the structure's order. None is given as a value, since a gradient at Cu didn't settle.", "The gradient at Cu1 didn't settle, since its Vzz of about +0.16 changes by 0.09 on a coarser mesh of k-points.", "The gradient at Cu2 didn't settle, since its Vzz of about +0.06 changes by 0.07 on a coarser mesh of k-points.", "At Cu3, Vzz = −0.121 along c and η = 0, so ⁶³Cu has C_Q = 0.644 MHz and its NQR line at 0.322 MHz. A coarser mesh of k-points changes it by 23%.", "By Löwdin's projections, Cu3's d orbitals hold 9.82 electrons, and dxy + dx²−y² − (dxz + dyz)/2 − dz² is 0.00, with z along the axis of Vzz. These counts move charge from anions to cations, so they compare only between sites with like neighbours, and to about 0.03 electron. A positive imbalance makes Vzz more positive, but uneven p orbitals, which aren't counted, often outweigh it.", "Vzz at other sites: Ag +1.28.", "At another element's site that isn't called unsure, a coarser mesh of k-points may change the gradient by up to a quarter, or by 0.04 × 10²¹ V/m² where it is small."]}, "run_times": {"this_property": ["r²SCAN single point with electric field gradients (7 atoms, 4,608 k-points): 21 s on 16 vCPUs (AMD EPYC).", "r²SCAN single point with electric field gradients (7 atoms, 2,187 k-points): 34 s on 4 vCPUs (AMD EPYC).", "r²SCAN single point (7 atoms, 1,024 k-points): 35 s on 4 vCPUs (AMD EPYC).", "Together these used 10 vCPU-minutes."]}}